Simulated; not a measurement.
{"formula": "Mg2Co5InB2", "space_group": "P4/mbm", "property": "relaxed structure and formation energy", "method": {"name": "r²SCAN", "program": "dft", "known_error": "On magnetic metals in our tests, it missed measured formation enthalpies by 0.08 eV per atom and volumes by 2% on average. Its competing phases and elements may have used any of our builds. Put on one zero, their energies agreed within 0.13 meV per atom in nine of ten, but about one magnetic run in fifty ended in another state."}, "notes": ["A learned potential took the relaxation's first steps, and DFT finished it. No distortion of lower symmetry was looked for, except any that an order of spins or orbitals brings, so the crystal may be unstable against one.", "The hull is built from a list of measured and predicted phases of these elements, in the same method. Most of those were relaxed by a learned potential and then loosely by DFT, which in a few left the potential's cell as it was.", "In our tests the cohesive energies of 22 transition metals missed by 0.4 eV per atom on average, and a compound carries its elements' errors in proportion.", "The states at the Fermi level are averaged over about 0.1 eV.", "A label such as Co1 counts that element's sites, in the structure's order.", "Our list of phases has no other structure of this formula, so none was compared.", "r²SCAN puts the magnetic metals Cr, Fe and Co too low in energy beside many of their compounds, so one that has been made can seem unstable, most of all where that element is among its competing phases. In our tests, the formation energies of CoSb, Co₂P, Zr₂Co, HfCo₂, FeGe, FeSi and Cr₃Si lay about 0.1 to 0.2 eV per atom above measured ones, but those of Pt's alloys with Cr or Fe (CrPt₃, FePt, FePt₃ and Fe₃Pt) lay about as far below.", "r²SCAN can give a metal moments that are too large, or that the real one lacks, and can choose the wrong order."], "caution": "Some of these results are doubtful; see the notes after them.", "structure": {"cell": {"a": 8.933, "c": 2.884}, "sites": [["Mg", "4g", 0.1775, 0.6775, 0], ["Co", "2c", 0, 0.5, 0.5], ["Co", "8j", 0.0693, 0.2327, 0.5], ["In", "2a", 0, 0, 0], ["B", "4g", 0.3805, 0.8805, 0]], "relaxed_in": "r²SCAN", "before_relaxation": {"source": "a calculated one from the Alexandria database", "space_group": "P4/mbm", "cell": {"a": 9.057, "c": 2.855}, "sites": [["Mg", "4g", 0.1785, 0.6785, 0], ["Co", "2c", 0, 0.5, 0.5], ["Co", "8j", 0.0681, 0.2331, 0.5], ["In", "2a", 0, 0, 0], ["B", "4g", 0.3803, 0.8803, 0]]}}, "values": {"formation_energy_eV_per_atom": -0.078, "energy_above_hull_meV_per_atom": 76, "cohesive_energy_eV_per_atom": 4.26, "band_gap_eV": 0.0, "states_at_fermi_level_per_eV_per_atom": 0.46, "unenhanced_sommerfeld_coefficient_mJ_per_K2_per_mol_of_atoms": 1.08, "density_g_per_cm3": 6.92, "volume_Å3_per_atom": 11.51, "magnetic_order": "antiferromagnetic", "kind_of_order_is_decided_in_this_method": false, "net_moment_μB_per_formula_unit": 0.0, "dimensions_of_bonding": 3, "is_polar": false, "nearest_neighbours_Å": {"Co–B": 2.01, "Mg–B": 2.57, "Co–In": 2.6}, "neighbours": {"Mg": "3 B (1 at 2.57 and 2 at 2.70 Å), 10 Co (2 at 2.67, 4 at 2.73 and 4 at 2.75 Å) and 2 Mg at 2.88 Å", "Co1": "4 B at 2.09 Å, 4 Co at 2.47 Å and 4 Mg at 2.67 Å", "Co2": "2 B at 2.01 Å (92° apart), 2 Co at 2.47 and 2.50 Å, 2 In at 2.60 Å and 4 Mg (2 at 2.73 and 2 at 2.75 Å)", "In": "8 Co at 2.60 Å and 2 In at 2.88 Å", "B": "6 Co (4 at 2.01 and 2 at 2.09 Å) and 3 Mg (1 at 2.57 and 2 at 2.70 Å)"}, "shortest_distances_of_other_pairs_Å": {"Mg–In": 3.29}, "lowest_mixture_of_other_formulas": [{"formula": "CoB", "space_group": "Pnma", "share_of_atoms": 0.4, "formation_energy_eV_per_atom": -0.287, "structure_is_from": "the Materials Project"}, {"formula": "Mg2In", "space_group": "P-62m", "share_of_atoms": 0.3, "formation_energy_eV_per_atom": -0.13, "structure_is_from": "the Materials Project"}, {"formula": "Co", "share_of_atoms": 0.3}], "energy_above_that_mixture_meV_per_atom": 76}, "notes_on_the_results": {"notes": ["The formation energy is relative to hcp Mg, ferromagnetic fcc Co (lower in r²SCAN than its usual form), tetragonal In and α-rhombohedral B.", "The magnetic order is undecided, since the lowest states are too close to rank with confidence."]}, "run_times": {"relaxation_and_ground_state": ["The learned potential PET-OMat, first guess at the structure, which DFT may not use (20 atoms): 8 s on 4 vCPUs (AMD EPYC).", "r²SCAN single point (20 atoms, 40 k-points, spin-polarised): 2.4 min on 4 vCPUs (AMD EPYC).", "r²SCAN single point (20 atoms, 224 k-points, spin-polarised, light settings): 2.6 min on 16 vCPUs (AMD EPYC).", "r²SCAN single point (20 atoms, 224 k-points, spin-polarised, light settings): 5.1 min on 32 vCPUs (AMD EPYC).", "r²SCAN relaxation, 4 runs (spin-polarised): from 25 s (20 atoms, 162 k-points, 5 steps) to 56 s (20 atoms, 162 k-points, 10 steps) on 16 vCPUs (AMD EPYC), summing to 2.5 min.", "r²SCAN single point (20 atoms, 224 k-points, light settings): 44 s on 4 vCPUs (Intel Xeon).", "r²SCAN single point, 80 runs (spin-polarised): from 13 s to 3.1 min (both of those: 20 atoms, 224 k-points, light settings) on 16 vCPUs, summing to 81 min.", "r²SCAN single point with band energies (20 atoms, 384 k-points, bands at 194 k-points, spin-polarised): 89 s on 16 vCPUs (Intel Xeon).", "Together these used 26 vCPU-hours."]}}